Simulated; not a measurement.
{"formula": "La3Bi2Se", "space_group": "P-3m1", "property": "Bader charges", "method": {"name": "r²SCAN+rVV10, with Bader's analysis of the density", "program": "our DFT code", "known_error": "In our tests on over 100 crystals, our DFT code's and VASP's mean charges of an element differed by 0.01 e in the median, and by about 0.3 e at most, in perchlorates, where our DFT code's match a calculation with all the electrons."}, "notes": ["A Bader charge is not an oxidation state: in a salt it's usually smaller, and in an alloy it also counts how the atoms share the space.", "Our own script averages the atoms' charges, and gives any maximum of the density on a bond between two like atoms of a non-metal or metalloid to those atoms.", "Electrons between the atoms, as in an electride, count as an atom's unless the density has a maximum there.", "The values leave out spin–orbit coupling."], "values": {"mean_charges_e": {"La": 1.55, "Bi": -1.58, "Se": -1.49}, "mean_basin_volumes_Å3": {"La": 24.7, "Bi": 45.7, "Se": 35.4}}, "structure": {"cell": {"a": 4.565, "c": 11.129}, "sites": [["La", "1a", 0, 0, 0], ["La", "2d", "1/3", "2/3", 0.3482], ["Bi", "2d", "1/3", "2/3", 0.8245], ["Se", "1b", 0, 0, 0.5]], "relaxed_in": "r²SCAN+rVV10", "starting_structure": "a calculated one from the Open Quantum Materials Database"}, "ground_state": {"method": "r²SCAN+rVV10", "program": "our DFT code", "energy_above_hull_meV_per_atom": 16, "magnetic_order": "none"}, "run_times": {"this_property": ["Our DFT code, r²SCAN+rVV10 single point with Bader charges (6 atoms, 605 k-points): 24 s on 4 vCPUs (AMD EPYC)."]}}